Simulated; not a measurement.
{"material": "amorphous SiO₂/largely crystalline HfO₂ with an oxide layer of 50% Sm and 50% V", "family": "dipole layers between amorphous silica and largely crystalline hafnia", "design": {"dopant": "Sm", "codopant": "V", "share": 50}, "added_cations_1e14_per_cm2": {"Sm": 3.63, "V": 3.63}, "method": "Learned potentials made this structure. NEP89 quenched the two films, and PET-MAD relaxed them, and then, with every mass set to 25 u, melted the middle of the stack at 5000 K, held it at 3200 K for 4.5 ps, cooled it to 1400 K in 9 ps and then to 100 K, and relaxed it. r²SCAN in our DFT code at 500 eV (PAW, Γ point, dipole correction) then relaxed it for up to 12 steps, towards 0.12 eV/Å. Atoms tagged 0 stayed where the potentials put them, and those tagged 2 moved as one body. The undoped stacks' and crystalline oxides' values were calculated beforehand in our DFT code, with the same PAW files. A threshold shift is the vacuum step of a blank, which is the same stack with a layer of HfO₂, less this stack's. The learned potential is poor for open 4f shells, so it melted Y in place of Sm, and only the DFT relaxation tells the two apart. There Sm is trivalent, with its 4f electrons held in the core, so their levels are left out of the gap.", "check_against_measurements": "This method missed its check: for six elements, differences between mean shifts were 0.32 V off, where 0.25 was allowed and predicting no change gives 0.44. That supports a large change's direction, and not its size. The other quantities are unchecked. No measured shift was compared for Sm. No measured shift was compared for V.", "limits": "There is no silicon channel, gate metal or fixed charge, and the layer was put at the interface by hand. The potentials have no explicit long-range electrostatics. PET-MAD's energies favour large dipoles more than r²SCAN's do, so it probably exaggerates differences between layers. The slab's free faces can set its gap. The melt's height is fixed by an assumed volume for each oxide, which the added thickness mostly repeats.", "note": "This is one small glass. Its step scatters from glass to glass by 0.6 to 1.2 V, depending on the layer, so only the mean of many is a prediction. A state's shares are as our DFT code divides it among the atoms, and another division would give other shares.", "caution": "Some of these results are doubtful; see the notes after them.", "zero_of_the_shifts": "The blank only adds HfO₂ to HfO₂, which should shift nothing, yet its vacuum step lies 0.26 ± 0.05 V from that of the stack with no layer, for an unknown cause. So the zero of these shifts is unsure by about that much, and those from the blank were mostly more negative than the measured ones. This layer's mean shift is negative from the blank and positive from the stack with no layer, so the calculation doesn't show which way it moves a threshold.", "threshold_shift_of_all_cells_V": {"mean": -0.241, "standard_error": 0.066, "cells": 127, "mean_from_the_stack_with_no_layer": 0.026}, "r2SCAN": {"vacuum_step_hafnia_less_silica_eV": -2.853, "slab_gap_eV": 2.604, "highest_filled_state_shares": {"Si": 0.03, "O": 0.95, "Hf": 0.0, "Sm": 0.01, "V": 0.0}, "lowest_empty_state_shares": {"Si": 0.01, "O": 0.28, "Hf": 0.0, "Sm": 0.02, "V": 0.69}, "threshold_shift_V": 2.002, "largest_force_left_eV_per_angstrom": 0.118, "dopants": {"Sm": {"effective_coordination_number": 5.23, "oxygen_bond_angstrom": 2.326, "share_of_its_oxygens_on_Si": 0.17, "share_of_its_oxygens_on_Hf": 0.33}, "V": {"effective_coordination_number": 3.82, "oxygen_bond_angstrom": 1.705, "share_of_its_oxygens_on_Si": 0.19, "share_of_its_oxygens_on_Hf": 0.19}}, "Si_O_Si_bridges": 45, "oxygens_on_one_Si": 6, "O_O_bonds": 0}, "structure_from_the_learned_potentials": {"cell_angstrom": [10.5, 10.5, 30.0], "elements": "Si O Si O O O O O O Si O O O O Si Si O Si O Si O O O O Si O Si Si O O Si O O Si Si Si O O O Si O Si O O O Si Si Si Si O O O O O O O O O O O Si Si O O Si O O Si O O O O O O O Hf Hf O O Hf O O O Hf O O Hf O Hf O O Hf O Hf O O Hf Hf O O Hf O O Hf O O O O Hf Hf Hf O O O O O Hf O Hf O O O O O O O O Hf Hf O O O Hf Hf Hf O O O O O O Hf Hf O Sm O O O O O O O V Sm O O O Sm V O O V O V O O O Sm", "tags": "000101000011010100011110011110011111011001010010000110010001110111100011112121111121212121212111112212112121222211122122222112111221221212221222111111111111111111111111", "positions_angstrom": [[9.522, 5.212, 6.559], [1.116, 10.161, 7.77], [8.882, 2.516, 6.552], [9.436, 7.151, 10.665], [2.77, 6.05, 5.726], [8.598, 3.019, 12.477], [8.828, 3.955, 5.775], [6.67, 3.954, 9.125], [2.35, 8.626, 5.844], [1.227, 9.735, 6.18], [5.09, 3.808, 15.175], [8.717, 5.652, 12.602], [7.623, 1.512, 6.285], [3.971, 8.03, 10.306], [9.323, 7.994, 6.499], [3.494, 4.48, 9.28], [2.025, 3.406, 5.464], [4.542, 7.228, 9.01], [2.175, 1.933, 7.515], [3.064, 0.249, 11.32], [8.474, 1.161, 10.637], [0.184, 1.309, 9.282], [2.376, 1.423, 12.249], [5.944, 7.46, 8.191], [6.15, 8.318, 6.811], [2.359, 9.35, 11.786], [6.45, 7.903, 13.69], [10.227, 8.055, 9.583], [2.774, 0.566, 9.764], [8.635, 5.38, 7.927], [1.447, 2.0, 6.058], [4.659, 0.22, 11.592], [6.288, 2.423, 11.065], [5.527, 0.255, 12.99], [9.351, 4.358, 11.886], [1.957, 5.047, 11.867], [1.71, 0.561, 5.337], [4.238, 3.08, 9.585], [4.703, 9.393, 17.184], [3.375, 7.465, 6.295], [9.518, 6.581, 5.716], [7.643, 1.901, 11.794], [7.717, 8.217, 6.391], [4.555, 5.684, 9.474], [3.365, 7.484, 7.92], [2.111, 4.739, 6.44], [8.988, 7.23, 12.261], [8.258, 4.146, 8.902], [6.875, 0.624, 7.451], [3.033, 4.495, 7.736], [9.944, 7.774, 8.005], [7.02, 0.87, 12.88], [0.454, 4.453, 12.084], [5.924, 9.937, 6.903], [8.842, 2.826, 8.15], [9.788, 9.538, 9.993], [4.935, 7.755, 5.84], [0.576, 4.932, 6.939], [10.242, 9.147, 5.81], [1.333, 7.92, 9.767], [9.266, 0.442, 9.447], [5.789, 2.686, 9.558], [5.98, 1.523, 8.444], [7.515, 7.924, 12.447], [2.444, 7.947, 10.937], [9.016, 4.302, 10.296], [5.595, 9.3, 13.623], [1.67, 0.915, 8.667], [10.326, 1.927, 6.18], [8.086, 10.448, 8.296], [2.275, 4.62, 10.312], [5.41, 6.708, 13.728], [2.59, 7.546, 15.346], [5.908, 9.433, 19.938], [1.414, 4.635, 24.659], [4.938, 0.146, 18.667], [8.419, 6.08, 23.129], [8.863, 4.487, 17.254], [8.642, 8.637, 20.255], [10.037, 7.353, 20.562], [2.615, 6.8, 18.766], [1.469, 0.99, 21.018], [6.662, 2.244, 22.653], [10.118, 2.01, 20.498], [1.407, 2.191, 24.596], [3.476, 4.193, 19.511], [3.162, 3.487, 24.235], [1.501, 6.21, 21.026], [6.664, 3.494, 24.239], [1.134, 3.447, 20.332], [4.917, 9.885, 24.655], [3.018, 2.451, 20.506], [10.161, 7.487, 22.638], [3.3, 8.031, 17.102], [8.396, 1.084, 21.077], [4.401, 6.277, 17.054], [5.036, 5.404, 18.756], [1.495, 10.181, 19.223], [6.667, 10.214, 22.842], [8.42, 9.892, 24.653], [6.82, 2.288, 20.417], [3.167, 4.958, 22.843], [4.816, 6.656, 20.705], [6.83, 7.85, 20.45], [10.163, 10.213, 22.832], [6.399, 4.209, 20.069], [3.162, 2.237, 22.647], [7.071, 2.031, 15.98], [4.917, 0.828, 23.133], [10.167, 8.741, 24.221], [1.414, 0.825, 23.12], [10.156, 2.241, 22.642], [6.095, 4.114, 17.634], [1.334, 4.047, 17.431], [8.365, 6.127, 21.005], [8.415, 2.199, 24.605], [4.917, 6.076, 23.132], [6.679, 1.303, 18.692], [3.168, 8.739, 24.225], [6.677, 7.492, 22.647], [3.17, 7.485, 22.643], [3.169, 10.21, 22.835], [4.911, 4.637, 24.663], [1.078, 8.68, 20.438], [2.873, 1.266, 18.877], [1.416, 7.444, 24.591], [4.866, 1.526, 20.773], [3.012, 7.667, 20.563], [8.144, 5.029, 19.062], [8.426, 7.448, 24.604], [6.666, 4.965, 22.85], [6.778, 6.578, 18.851], [8.415, 0.832, 23.127], [1.416, 6.071, 23.125], [1.509, 5.062, 19.165], [4.91, 2.194, 24.609], [10.126, 5.913, 19.116], [4.922, 7.445, 24.602], [8.416, 4.642, 24.66], [10.166, 4.958, 22.839], [3.393, 9.345, 19.575], [6.672, 8.742, 24.231], [10.162, 3.488, 24.231], [1.418, 9.885, 24.646], [3.907, 5.624, 14.647], [2.109, 6.708, 11.905], [10.494, 4.678, 15.043], [8.734, 3.232, 19.766], [4.42, 1.809, 17.004], [2.096, 0.288, 14.828], [2.519, 2.798, 14.928], [9.355, 10.035, 15.443], [2.872, 1.514, 13.941], [0.75, 8.702, 14.78], [10.316, 2.183, 16.292], [2.975, 4.598, 12.993], [1.742, 9.585, 17.343], [8.562, 0.958, 17.145], [8.571, 8.635, 16.092], [9.916, 7.641, 16.267], [10.102, 7.949, 13.175], [5.682, 2.887, 16.416], [7.977, 9.34, 17.503], [10.292, 3.941, 16.428], [7.31, 7.947, 15.087], [4.586, 1.212, 13.96], [10.39, 0.916, 18.816], [2.022, 1.674, 16.759]]}, "structure_after_r2SCAN": {"cell_angstrom": [10.5, 10.5, 30.0], "elements": "Si O Si O O O O O O Si O O O O Si Si O Si O Si O O O O Si O Si Si O O Si O O Si Si Si O O O Si O Si O O O Si Si Si Si O O O O O O O O O O O Si Si O O Si O O Si O O O O O O O Hf Hf O O Hf O O O Hf O O Hf O Hf O O Hf O Hf O O Hf Hf O O Hf O O Hf O O O O Hf Hf Hf O O O O O Hf O Hf O O O O O O O O Hf Hf O O O Hf Hf Hf O O O O O O Hf Hf O Sm O O O O O O O V Sm O O O Sm V O O V O V O O O Sm", "tags": "000101000011010100011110011110011111011001010010000110010001110111100011112121111121212121212111112212112121222211122122222112111221221212221222111111111111111111111111", "positions_angstrom": [[9.522, 5.212, 6.559], [1.116, 10.161, 7.77], [8.882, 2.516, 6.552], [9.328, 7.087, 10.566], [2.77, 6.05, 5.726], [8.581, 2.942, 12.481], [8.828, 3.955, 5.775], [6.67, 3.954, 9.125], [2.35, 8.626, 5.844], [1.227, 9.735, 6.18], [5.015, 3.569, 15.308], [8.646, 5.576, 12.558], [7.623, 1.512, 6.285], [3.949, 8.001, 10.318], [9.323, 7.994, 6.499], [3.488, 4.475, 9.27], [2.025, 3.406, 5.464], [4.542, 7.228, 9.01], [2.175, 1.933, 7.515], [3.061, 0.151, 11.307], [8.464, 1.106, 10.636], [0.182, 1.296, 9.289], [2.396, 1.327, 12.251], [5.944, 7.46, 8.191], [6.15, 8.318, 6.811], [2.334, 9.267, 11.799], [6.408, 7.754, 13.603], [10.206, 8.016, 9.579], [2.768, 0.512, 9.764], [8.635, 5.38, 7.927], [1.447, 2.0, 6.058], [4.656, 0.089, 11.593], [6.275, 2.387, 11.063], [5.523, 0.135, 12.985], [9.323, 4.282, 11.883], [1.936, 4.945, 11.827], [1.71, 0.561, 5.337], [4.237, 3.083, 9.596], [4.462, 9.069, 17.234], [3.375, 7.465, 6.295], [9.518, 6.581, 5.716], [7.622, 1.835, 11.78], [7.717, 8.217, 6.391], [4.539, 5.684, 9.484], [3.365, 7.484, 7.92], [2.111, 4.739, 6.44], [8.909, 7.135, 12.154], [8.258, 4.146, 8.902], [6.875, 0.624, 7.451], [3.033, 4.495, 7.736], [9.944, 7.774, 8.005], [6.996, 0.785, 12.854], [0.421, 4.418, 12.092], [5.924, 9.937, 6.903], [8.842, 2.826, 8.15], [9.814, 9.51, 10.001], [4.935, 7.755, 5.84], [0.576, 4.932, 6.939], [10.242, 9.147, 5.81], [1.296, 7.798, 9.83], [9.271, 0.408, 9.443], [5.789, 2.685, 9.554], [5.98, 1.523, 8.444], [7.452, 7.847, 12.356], [2.435, 7.852, 10.965], [9.025, 4.238, 10.294], [5.621, 9.192, 13.652], [1.67, 0.915, 8.667], [10.326, 1.927, 6.18], [8.086, 10.448, 8.296], [2.227, 4.604, 10.259], [5.344, 6.582, 13.572], [2.544, 7.23, 15.421], [5.576, 8.937, 20.018], [1.093, 4.142, 24.715], [4.666, -0.279, 18.783], [8.099, 5.587, 23.185], [8.626, 4.011, 17.25], [8.324, 8.172, 20.396], [9.704, 6.853, 20.609], [2.361, 6.257, 18.831], [1.165, 0.494, 21.067], [6.342, 1.751, 22.709], [9.816, 1.545, 20.548], [1.087, 1.698, 24.652], [3.176, 3.691, 19.57], [2.842, 2.994, 24.291], [1.166, 5.725, 21.085], [6.343, 3.001, 24.296], [0.836, 2.964, 20.396], [4.596, 9.393, 24.712], [2.718, 1.969, 20.568], [9.84, 6.994, 22.694], [3.119, 7.638, 17.223], [8.103, 0.616, 21.14], [4.253, 5.937, 17.203], [4.735, 4.975, 18.899], [1.218, 9.718, 19.222], [6.346, 9.721, 22.898], [8.099, 9.399, 24.71], [6.523, 1.822, 20.498], [2.846, 4.465, 22.9], [4.486, 6.157, 20.775], [6.535, 7.375, 20.543], [9.843, 9.72, 22.888], [6.072, 3.726, 20.185], [2.841, 1.744, 22.704], [6.871, 1.693, 16.045], [4.597, 0.336, 23.19], [9.846, 8.248, 24.278], [1.094, 0.332, 23.177], [9.835, 1.748, 22.698], [6.024, 3.795, 17.784], [1.05, 3.635, 17.463], [8.066, 5.63, 21.077], [8.095, 1.706, 24.661], [4.597, 5.584, 23.188], [6.396, 0.834, 18.777], [2.848, 8.246, 24.282], [6.357, 6.999, 22.703], [2.85, 6.992, 22.699], [2.848, 9.717, 22.891], [4.59, 4.145, 24.72], [0.758, 8.177, 20.389], [2.641, 0.775, 18.954], [1.096, 6.951, 24.647], [4.567, 1.019, 20.857], [2.668, 7.172, 20.606], [7.796, 4.514, 19.021], [8.106, 6.955, 24.66], [6.346, 4.472, 22.906], [6.494, 6.128, 18.969], [8.094, 0.34, 23.183], [1.096, 5.579, 23.181], [1.188, 4.581, 19.216], [4.589, 1.702, 24.665], [9.811, 5.43, 19.15], [4.602, 6.952, 24.658], [8.096, 4.149, 24.716], [9.845, 4.466, 22.896], [3.087, 8.794, 19.54], [6.352, 8.249, 24.288], [9.842, 2.995, 24.287], [1.097, 9.393, 24.702], [3.868, 5.414, 14.572], [2.172, 6.606, 11.967], [10.261, 4.286, 15.02], [8.425, 2.743, 19.781], [4.233, 1.591, 17.122], [2.089, 0.085, 14.771], [2.448, 2.613, 14.954], [9.259, 9.658, 15.467], [2.858, 1.372, 13.94], [0.764, 8.493, 14.678], [10.117, 1.784, 16.238], [2.949, 4.346, 12.89], [1.502, 9.201, 17.335], [8.367, 0.51, 17.215], [8.554, 8.2, 16.055], [9.919, 7.23, 16.131], [10.052, 7.835, 13.031], [5.544, 2.595, 16.527], [7.967, 8.79, 17.529], [10.05, 3.527, 16.391], [7.284, 7.629, 14.991], [4.572, 1.068, 13.977], [10.136, 0.484, 18.864], [1.871, 1.329, 16.768]]}, "notes_on_the_results": {"known_limit": "Where our DFT code holds a lanthanide's 4f shell in the core, it uses pslibrary's PAW files with an added f projector. That projector was set by agreement with VASP, so a repeat in VASP isn't wholly independent. "}, "run_times": ["melt and quench of 2 cells with the learned potential PET-MAD, 64 runs (168 atoms): 2,203 to 5,305 s each on 4 vCPUs (AMD EPYC, Intel Xeon).", "r²SCAN relaxation in our DFT code, 128 runs (168 atoms): 153 to 782 s each on 16 vCPUs (AMD EPYC, Intel Xeon).", "HSE06 single point in our DFT code, 4 runs (168 atoms): 536 to 917 s each on 16 vCPUs (AMD EPYC)."]}